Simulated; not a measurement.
{"formula": "RbCdCrF6", "space_group": "Imma", "property": "magnetic ground state among collinear orders", "method": {"name": "r²SCAN+U (U = 1 eV on Cr)", "program": "dft", "known_error": "On oxides and halides with a U in our tests, it told rightly whether a magnet has a net moment or is an antiferromagnet in 158 of 184, missed measured ordered moments by 0.3 μB on average, and gave an order to 10 of 11 that really have none. Its competing phases and elements may have used any of our builds. Put on one zero, their energies agreed within 0.13 meV per atom in nine of ten, but about one magnetic run in fifty ended in another state."}, "notes": ["The moments are spins alone, and a site's is that within a sphere whose radius is about 0.4 of its atom's shortest bond.", "In our tests on five chlorides and bromides, the gap in r²SCAN with a U was up to 1.5 eV too narrow. We have tested no fluoride, whose gap may be several eV too narrow."], "caution": "Some of these results are doubtful; see the notes after them.", "structure": {"cell": {"a": 7.359, "b": 7.462, "c": 10.142}, "sites": [["Rb", "4e", 0, 0.25, 0.5983], ["Cd", "4a", 0, 0, 0], ["Cr", "4c", 0.25, 0.25, 0.25], ["F", "4e", 0, 0.25, 0.2031], ["F", "4e", 0, 0.25, 0.8941], ["F", "16j", 0.2307, 0.0705, 0.3818]], "relaxed_in": "r²SCAN+U (U = 1 eV on Cr)", "starting_structure": "a calculated one from the Alexandria database"}, "values": {"magnetic_order": "antiferromagnetic", "kind_of_order_is_decided_in_this_method": true, "net_moment_μB_per_formula_unit": 0.0, "site_moments_μB": {"Cr": [2.39, -2.39]}, "list_of_orders": [{"order": "the ground state's order (spins opposed in all of the Cr–Cr pairs at 3.68 Å, all at 6.30 Å and none at 7.46 Å)", "energy_meV_per_magnetic_atom": -1.5}, {"order": "spins opposed in all of the Cr–Cr pairs at 3.68 Å, half at 6.30 Å and all at 7.46 Å", "energy_meV_per_magnetic_atom": -1.5}, {"order": "spins opposed in all of the Cr–Cr pairs at 3.68 Å, none at 6.30 Å and none at 7.46 Å", "energy_meV_per_magnetic_atom": -1.4}, {"order": "spins opposed in half of the Cr–Cr pairs at 3.68 Å, half at 6.30 Å and all at 7.46 Å", "energy_meV_per_magnetic_atom": -0.7}, {"order": "parallel spins", "energy_meV_per_magnetic_atom": 0}]}, "ground_state": {"method": "r²SCAN+U", "program": "dft", "energy_above_hull_meV_per_atom": 16}, "notes_on_the_results": {"notes": ["By their coarse meshes of k-points, the list's energies can be several meV off.", "Spins are opposed in all of the Cr–Cr pairs at 3.68 Å. The spins form alternating (101) layers, 3.0 Å apart. The pairs that F bridges at over 140° are Cr–F–Cr at 3.68 Å (151°), all opposed.", "This is the lowest state found from nine collinear starts. The list's distances and energies, per Cr, are from rougher runs with fewer k-points, on the structure relaxed from parallel spins. With the full k-points, and relaxed only where that promised a gain, this state lies 1.5 meV per Cr below parallel spins. Relaxing this order promised next to no gain, so its structure is the one to which the parallel start relaxed. The list leaves out further states, from −0.7 up."]}}